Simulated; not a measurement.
{"fragment": "CH3NCH2", "formula": "C2H5N", "face": "β-Mo₂N(001)", "about": "Part of a network of reactions for the thermal atomic layer deposition of Mo2N on itself. The slab was cut from the crystal at rev-vdW-DF2's lattice (a = 4.244, c = 7.987 Å), and is 10.3 Å thick, with its lowest 67% of atoms held and Mo and N outermost. In rev-vdW-DF2 it had the lowest surface energy of 12 endings with the film's own formula, of 8 low-index faces that aren't polar, each in its smallest cell. In rev-vdW-DF2's tests of this slab with Cl, CO and an adatom, a finer k-mesh than the energies' moved an energy of adsorption by up to 0.03 eV (1.3%), a wider cell (where the site was the same) by 0.01 eV (0.4%), and more held layers by 0.01 eV (0.6%), where the percentages are of those energies' mean size. In rev-vdW-DF2 3.5% of the bulk crystal's phonon modes are imaginary, down to 125i cm⁻¹, so it may distort, though this slab didn't. By that functional's static energies this ending would take up more N wherever the film is stable, so a lone fragment here binds to a face that would probably be partly covered. Vibrations are taken on a rigid slab, so by the reduced mass the stretch of a bond to one of its N, other than H's, can be a quarter or more too low. The film is taken to be this form of the crystal, though it may grow in another, or be amorphous.", "method": "Plane-wave PAW DFT. rev-vdW-DF2 made the structures and vibrations, from starts that learned potentials proposed, and r²SCAN+rVV10, optB88-vdW and RPBE are single points on those structures. optB88-vdW is close kin to rev-vdW-DF2, so their agreement shows little, and RPBE has no dispersion, so it binds large fragments too weakly. A star marks what is adsorbed. Each fragment is alone in its cell on a clean face, where a film that grows is crowded and rough. Energies are electronic, with no zero-point energy unless they say so. The slab is Mo72N36, with its lowest 72 atoms held, in a cell of 1.08 nm² by 27.5 Å, with a dipole correction. Its k-mesh is 2×2 shifted for structures and 3×3 shifted for energies, which are extrapolated from a Gaussian smearing of 0.2 eV. Each energy had a search for lower electronic states. rev-vdW-DF2's also tested for a magnet, and the other methods have spin only where it found one. Free molecules and solids were relaxed in rev-vdW-DF2 too, in cells and meshes of their own, and each method has one cutoff for them and the slab. Atoms count as bonded within 1.22 times the sum of their covalent radii plus 0.1 Å, and hollows of different stacking aren't told apart. Wavenumbers are with the slab held still, so by the reduced mass the stretch of a bond to one of its atoms is too low, by up to about half where that atom is much the lighter.", "search": "The learned potential PET-MAD relaxed 112 starts, which were made by docking it at random sites. It then tried 64 changes to the lowest. Another learned potential relaxed 144 more starts. DFT relaxed 2 of the proposed structures.", "known_errors": ["Against 9 binding energies of H, O and small molecules on Ru, Rh and Ir, derived from measurements, the mean absolute error was 0.33 eV (29% of the mean size) in rev-vdW-DF2, 0.49 (43%) in r²SCAN+rVV10, 0.33 (29%) in optB88-vdW and 0.29 (25%) in RPBE. In rev-vdW-DF2, all of them were too strong. RPBE's error is mostly that of NH₃ and two alkanes, which it binds too weakly or not at all. In rev-vdW-DF2, 7 differences between them of over 0.2 eV (0.61 on average) were 25% off, and 100% had the right sign. So rev-vdW-DF2 missed our pass mark (0.2 eV and 25%, with differences under 50% off and 85% right in sign). Trends between faces are barely tested. No measured case had a halogen, a precursor or a large ligand, or was on Mo or a compound.", "A random 75 early fragments were searched again, about three times as hard and from another seed. In rev-vdW-DF2 that found a state over 0.1 eV lower (3% of a mean formation energy) in 6 of them, by at most 0.8 eV. The larger ones among them had had about 50 to 65 starts on PET-MAD, where later ones have 112."], "adsorption_energy_eV": {"reaction": "CH3NCH2(g) → CH3NCH2*", "rev-vdW-DF2": -2.5, "r²SCAN+rVV10": -2.68, "optB88-vdW": -2.44, "RPBE": -1.28, "range": "1.40 eV, 63% of their mean size (0.24 eV without RPBE)", "signs": "agree"}, "formation_energy_eV": {"reaction": "2 CH4(g) + NH3(g) → CH3NCH2* + 3 H2(g)", "rev-vdW-DF2": 0.61, "r²SCAN+rVV10": 0.81, "optB88-vdW": 0.61, "RPBE": 2.04, "range": "1.43 eV, 141% of their mean size (0.20 eV without RPBE)", "signs": "agree"}, "desorption": {"about": "Whole, by detailed balance with an ideal gas, assuming that every collision sticks with no barrier, on 15 sites a nm². It may react sooner. The adsorbate's atoms vibrate harmonically on a rigid slab, with imaginary modes and those under 50 cm⁻¹ raised to that, which understates the entropy of what is loosely bound.", "°C": [200, 300, 400], "rev-vdW-DF2_zero_point_change_on_adsorbing_eV": -0.0, "free_energy_of_adsorption_at_10_Pa_eV": {"rev-vdW-DF2": [-1.17, -0.89, -0.62], "r²SCAN+rVV10": [-1.35, -1.07, -0.8], "optB88-vdW": [-1.11, -0.84, -0.56], "RPBE": [0.05, 0.33, 0.6]}, "log10_rate_constant_per_s": {"rev-vdW-DF2": [-8.4, -3.8, -0.6], "r²SCAN+rVV10": [-10.3, -5.4, -1.9], "optB88-vdW": [-7.8, -3.3, -0.2], "RPBE": [4.6, 6.9, 8.5], "range": [14.9, 12.3, 10.4], "range_without_RPBE": [2.5, 2.1, 1.7]}}, "in_rev-vdW-DF2": {"bonded": "C to 2 Mo; H to 1 Mo; N to 2 Mo", "bonds_to_the_slab_Å": {"C1–Mo(s)": [2.25, 2.43], "H2–Mo(s)": [2.11], "N4–Mo(s)": [2.2, 2.2]}, "own_bonds_Å": {"C1–H2": 1.16, "C1–H3": 1.12, "C1–N4": 1.44, "N4–C5": 1.47, "C5–H6": 1.11, "C5–H7": 1.11, "C5–H8": 1.1}, "bader_charge_e": -0.84, "bader_charges_e": {"C1": -0.04, "H2": -0.06, "H3": 0.02, "N4": -1.09, "C5": 0.31, "H6": -0.0, "H7": -0.0, "H8": 0.02}, "work_function_eV": {"clean": 4.15, "with_it": 3.86}, "d_band_centre_of_the_bonded_atoms_when_clean_eV": -0.3, "largest_move_of_a_slab_atom_Å": 0.14, "wavenumbers_cm-1": "126 175 238 268 288 336 405 419 522 918 1052 1068 1101 1109 1180 1378 1393 1430 1433 2352 2794 2885 2935 3014", "poses_and_their_eV_above_it_on_the_structures_mesh": [["C to 2 Mo; H to 1 Mo; N to 2 Mo", 0.0], ["C to 1 Mo; N to 2 Mo", 0.5]], "structure_Å": "C1 0.00 0.00 1.37; H2 -0.47 -1.01 1.69; H3 -0.39 0.66 2.18; N4 1.44 -0.06 1.33; C5 2.10 -0.08 2.64; H6 1.83 0.82 3.22; H7 1.79 -0.97 3.21; H8 3.19 -0.11 2.51; Mo(s) -0.86 -1.51 -0.32; Mo(s) -0.85 1.32 -0.23; Mo(s) 2.04 1.31 -0.29; Mo(s) 2.04 -1.50 -0.23"}, "run_times": ["a search for a fragment's poses with the learned potential PET-MAD (116 atoms): 617 s on 16 vCPUs (AMD EPYC).", "relaxations with a learned potential, and not DFT (116 atoms): 19 s on one shared H100.", "rev-vdW-DF2 relaxation of a slab, 3 runs (108 to 116 atoms): 56 to 235 s each on 16 vCPUs (AMD EPYC, Intel Xeon).", "rev-vdW-DF2 single point on a slab, with a search for lower electronic states, 3 runs (108 to 116 atoms): 31 to 1,904 s each on 16 vCPUs (AMD EPYC, Intel Xeon).", "r²SCAN+rVV10 single point on a slab, with a search for lower electronic states, 2 runs (108 to 116 atoms): 227 to 1,128 s each on 16 vCPUs (AMD EPYC, Intel Xeon).", "optB88-vdW single point on a slab, with a search for lower electronic states, 2 runs (108 to 116 atoms): 95 to 412 s each on 16 vCPUs (Intel Xeon).", "RPBE single point on a slab, with a search for lower electronic states, 2 runs (108 to 116 atoms): 60 to 122 s each on 16 vCPUs (AMD EPYC, Intel Xeon).", "rev-vdW-DF2 force constants of an adsorbate by finite differences in the DFT code, 2 runs (116 atoms): 728 to 1,942 s each on 16 vCPUs (Intel Xeon)."]}